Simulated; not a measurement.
{"formula": "CuRu3O12", "space_group": "R3c", "property": "relaxed structure and formation energy", "method": {"name": "r²SCAN+U (U = 3 eV on Cu)", "program": "dft", "known_error": "On oxides, oxysalts and halides of mono- and divalent Cu in our tests, each left out of the fit of its elements' energies, it missed measured formation enthalpies by 0.02 eV per atom on average. Its competing phases and elements may have used one too. Put on one zero, their energies agreed within 0.13 meV per atom in nine of ten, but about one magnetic run in fifty ended in another state."}, "notes": ["A learned potential took the relaxation's first steps, and DFT finished it. No distortion of lower symmetry was looked for, except any that an order of spins or orbitals brings, so the crystal may be unstable against one.", "The hull is built from a list of measured and predicted phases of these elements, in the same method. Most of those were relaxed by a learned potential and then loosely by DFT, which in a few left the potential's cell as it was.", "The energies of the metals with a U, and of O₂, F₂ and Cl₂, each have a shift that is fitted to measured formation enthalpies.", "A label such as O1 counts that element's sites, in the structure's order.", "The formation energy is relative to Cu's fitted energy, hcp Ru and O₂'s fitted energy.", "Our list of phases has no other structure of this formula, so none was compared.", "r²SCAN+U can choose the wrong magnetic order, or give one to a crystal that really has none."], "caution": "Some of these results are doubtful; see the notes after them.", "values": {"formation_energy_eV_per_atom": -0.784, "energy_above_hull_meV_per_atom": 63, "band_gap_eV": 0.07, "gap_is_direct": true, "least_direct_gap_eV": 0.07, "density_g_per_cm3": 3.12, "volume_Å3_per_atom": 18.61, "magnetic_order": "ferromagnetic", "kind_of_order_is_decided_in_this_method": false, "net_moment_μB_per_formula_unit": 1.0, "dimensions_of_bonding": 3, "is_polar": true, "nearest_neighbours_Å": {"Ru–O": 1.68, "Cu–O": 2.04}, "neighbours": {"Cu": "6 O (3 at 2.04 and 3 at 2.07 Å) [CuO₆ octahedron, angles 86 to 95°]", "Ru": "4 O at 1.68 to 1.73 Å [RuO₄ tetrahedron]", "O1": "1 Ru at 1.73 Å and 1 Cu at 2.04 Å (Ru–O–Cu 134°)", "O2": "1 Ru at 1.68 Å", "O3": "1 Ru at 1.69 Å", "O4": "1 Ru at 1.72 Å and 1 Cu at 2.07 Å (Ru–O–Cu 140°)"}, "shortest_distances_of_other_pairs_Å": {"Cu–Ru": 3.47}, "lowest_mixture_of_other_formulas": [{"formula": "Ru2O5", "space_group": "C2/c", "share_of_atoms": 0.656, "formation_energy_eV_per_atom": -1.136, "structure_is_from": "Alexandria"}, {"formula": "O2", "share_of_atoms": 0.219}, {"formula": "CuO", "space_group": "C2/c", "share_of_atoms": 0.125, "formation_energy_eV_per_atom": -0.813, "structure_is_from": "the Materials Project"}], "energy_above_that_mixture_meV_per_atom": 63}, "structure": {"cell": {"a": 8.625, "c": 27.723}, "sites": [["Cu", "6a", 0, 0, 0], ["Ru", "18b", 0.0219, 0.4065, 0.2537], ["O", "18b", 0.1175, 0.2321, 0.5387], ["O", "18b", 0.1367, 0.3712, 0.8987], ["O", "18b", 0.195, 0.4273, 0.2873], ["O", "18b", 0.2347, 0.4441, 0.6222]], "relaxed_in": "r²SCAN+U (U = 3 eV on Cu)", "before_relaxation": {"source": "a calculated one from the Alexandria database", "space_group": "R3c", "cell": {"a": 8.671, "c": 27.824}, "sites": [["Cu", "6a", 0, 0, 0], ["Ru", "18b", 0.0166, 0.3727, 0.253], ["O", "18b", 0.0873, 0.2285, 0.5385], ["O", "18b", 0.1719, 0.3932, 0.8971], ["O", "18b", 0.1878, 0.3837, 0.2869], ["O", "18b", 0.2096, 0.4473, 0.6221]]}}, "notes_on_the_results": {"notes": ["The magnetic order is undecided, since a rougher run with opposed spins, which are slight within the atomic spheres, ended near or below parallel spins and wasn't followed up.", "Occupations of the d shells' natural orbitals, out of 1 for each spin, with U = 3 eV on Cu: Cu, majority 0.98 × 3, 0.93 × 2 and minority 0.98 × 3, 0.88 × 2.", "The band gap is direct, at Γ. Both edges of the gap belong to the majority spin.", "Where a spin is spread over several atoms, as here, the gap in r²SCAN+U was mostly from a tenth to nearly all of HSE06's in our tests."]}, "run_times": {"relaxation_and_ground_state": ["The learned potential PET-MAD, first guess at the structure, which DFT may not use (32 atoms): 12 s on 4 vCPUs (Intel Xeon).", "r²SCAN+U single point, 2 runs (32 atoms): 28 s (50 k-points, light settings) and 51 s (25 k-points, spin-polarised) on 4 vCPUs (AMD EPYC).", "r²SCAN+U single point, 10 runs: from 20 s (32 atoms, 50 k-points, spin-polarised, light settings) to 2.1 min (32 atoms, 196 k-points, spin-polarised) on 16 vCPUs, summing to 7.4 min.", "r²SCAN+U relaxation (32 atoms, 108 k-points, spin-polarised, 8 steps): 2.3 min on 16 vCPUs (AMD EPYC).", "r²SCAN+U single point with band energies, 2 runs (32 atoms, 196 k-points, spin-polarised): 66 s (bands at 4 k-points) and 2.8 min (bands at 60 k-points) on 16 vCPUs.", "Together these used 3.7 vCPU-hours."]}}